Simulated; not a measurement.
{"formula": "CaMg3GeN4", "space_group": "Cm", "property": "point defect", "of": {"defect": "N vacancy", "site": ["N", "2a", 0.7257, 0, 0.333]}, "method": {"name": "r²SCAN supercell at one k-point, searched from several starting structures in PBEsol, corrected for its size, and set against HSE06's band edges", "program": "VASP 6.6.1, with our DFT code for the band edges and the permittivity, and pydefect 0.10.1 for the correction", "known_error": "Seven anion vacancies' levels were 0.6 eV from measured ones on average; formation energies were 0.5 eV off for Schottky and Frenkel pairs, nearly all in halides, and a like calculation of neutral oxygen vacancies was 0.8 eV off."}, "notes": ["The remaining notes are on the crystal's structure and ground state.", "The gap in r²SCAN is typically 20 to 30% too narrow, by our tests."], "caution": "Some of these results are doubtful; see the notes after them.", "structure": {"cell": {"a": 11.378, "b": 3.296, "c": 8.249, "beta": 131.99}, "sites": [["Ca", "2a", 0, 0, 0], ["Mg", "2a", 0.1413, 0, 0.7886], ["Mg", "2a", 0.3381, 0, 0.5367], ["Mg", "2a", 0.7895, 0, 0.152], ["Ge", "2a", 0.5856, 0, 0.3785], ["N", "2a", 0.1395, 0, 0.5378], ["N", "2a", 0.3815, 0, 0.1127], ["N", "2a", 0.5566, 0, 0.8377], ["N", "2a", 0.7257, 0, 0.333]], "relaxed_in": "r²SCAN", "starting_structure": "a calculated one, made by putting other elements into a structure from the Materials Project or the Crystallography Open Database and relaxing it with the learned potential PET-OMat"}, "values": {"host_band_gap_eV": 2.32, "stable_charges": [3, 2, 1, 0], "further_charges_may_be_stable": true, "transition_levels": [{"charges": "+3/+2", "above_valence_band_eV": 0.05, "below_conduction_band_eV": 2.27}, {"charges": "+2/+1", "above_valence_band_eV": 0.33, "below_conduction_band_eV": 2.0}, {"charges": "+1/0", "above_valence_band_eV": 2.3, "below_conduction_band_eV": 0.02, "kind": "shallow donor"}], "formation_energy_with_fermi_level_at_valence_band_top_eV": {"+3": 0.01, "+2": 0.06, "+1": 0.39, "0": 2.69}, "formation_energy_with_fermi_level_in_mid_gap_eV": 1.55, "growth_for_these_energies": {"chemical_potentials_from_elements_at_0_K_eV": {"N": -0.42}, "in_equilibrium_with": ["the phases into which the crystal would decompose, in its place", "solid Mg₃N₂ from the Materials Project", "solid Ca₄GeN₄ from the Materials Project", "solid MgGeN₂ from the Materials Project", "solid Ca₃GeN₃ from OQMD"]}, "unpaired_electrons": {"+3": 0, "+2": 1, "+1": 0}, "capture_of_a_carrier": {"charge_before": 2, "captures": "electron", "zero_phonon_line_eV": 2.0, "relaxation_energy_eV": 0.83, "mean_phonon_energy_meV": 47, "huang_rhys_factor": 17.7, "classical_barrier_to_nonradiative_capture_eV": 0.41, "emission_peak_if_radiative_eV": 1.17, "emission_width_at_300_K_eV": 0.55}}, "ground_state": {"method": "r²SCAN", "program": "our DFT code", "energy_above_hull_meV_per_atom": 47, "magnetic_order": "none"}, "notes_on_the_results": {"notes": ["Charges from +3 to +1 were calculated, in a supercell of 72 atoms whose images lie 10.6 Å apart. There, at one mean-value k-point, away from Γ, VASP relaxed eight defect structures with PBEsol, and then, with r²SCAN, the best at each charge that the defect held. A relaxation stops, often at its first step in the second functional, once it is predicted to gain under 4 meV more in the first or 8 meV in the second, and that gain is counted. One that runs out of steps may have up to 50 meV left. The size correction (after Kumagai and Oba) uses a static permittivity of 10.5 to 15.8 by axis. Of three sites it is on the one that is lowest at a charge of +3, by 0.01 and 0.07 eV in PBEsol. Its other charges were started only there, and on another site its levels may differ. Of the four sites that N has, only three were calculated.", "Aligned by the mean electrostatic potential, HSE06's valence-band top lies 0.59 eV below r²SCAN's, and its conduction-band bottom 0.12 eV above r²SCAN's, whose gap is 1.62 eV with the supercell's settings. Unless it is said below, a deep level stays put while those edges move, so its depth changes by that edge's shift.", "The level (+1/0) is shallow: no supercell had that charge, and a hydrogen-like model with a calculated band mass of 0.27 free-electron masses binds it by roughly 0.02 eV.", "At a charge of +3, its nearest Ge (at first 1.87 Å away) moves about 0.45 Å outwards, and its 3 nearest Mg (at first 2.07 Å away) move about 0.25 Å outwards. At a charge of +2, with one unpaired electron and 57% of the atoms' spin on three N and one Ge, its nearest Ge (at first 1.87 Å away) moves about 0.15 Å outwards, and its 3 nearest Mg (at first 2.07 Å away) move about 0.15 Å outwards. At a charge of +1, its nearest Ge (at first 1.87 Å away) moves about 0.15 Å inwards, and its 3 nearest Mg (at first 2.07 Å away) move about 0.1 Å outwards.", "By these energies the crystal can't form from N₂ at 1000 K and 1 bar (−1.03 eV for N), so, of the growths that its competing phases allow, the one that needs the least of that gas is taken, whether or not it is the best. These energies put the crystal 23 meV per atom above its competing phases of other formulas, which is within the functional's error, so it is taken as level with them, which narrows the chemical potentials' range or fixes them.", "At a charge of +2 the defect can capture an electron from the conduction-band bottom, which frees 2.00 eV. The atoms then move, by 2.7 amu^½ Å in mass-weighted distance, and give 0.83 eV to phonons, so the emission peaks at 1.17 eV. Of that relaxation, 0.25 eV is the correction for the cell's size, mostly for the ions' polarisation beyond it. The motion and its forces are only those within the cell. By the forces that set off that motion, the phonons' mean energy is 47 meV, and so the Huang–Rhys factor is 18. That makes the band 0.46 eV wide at half its height in the cold, and 0.55 eV at 300 K. The two states' parabolas cross 0.41 eV up, which is the classical barrier to capture without light. Any error in HSE06's gap passes into these energies. Stiff modes rule the phonons' mean energy, so the Huang–Rhys factor is a lower bound. In our tests in GaN, this method's emission peaks were 0.15 to 0.9 eV too low.", "No run was made at a charge of 0, so a deeper state there isn't ruled out. No run was made at a negative charge, since the search stops where PBEsol shows no level of the defect's own for more electrons, so such a state isn't ruled out. That near the valence-band top, and at so high a charge, (+3/+2) may not lie in the gap at all, given the error of the correction for the cell's size. No search was made for a distortion that traps its electron on the host's atoms, and one so light is taken to stay free.", "A separate search, for the crystal's doping limits, found this defect lower, with a formation energy at the valence-band top of 0.10 eV at a charge of +1 and 3.37 eV at −1, though perhaps on another site. So a stable charge or a level may be missing or wrong here.", "The level (+3/+2) lies inside r²SCAN's own valence band, and would leave the gap if it moved with that edge to HSE06's. The level (+2/+1) lies inside r²SCAN's own valence band, and would leave the gap if it moved with that edge to HSE06's. By this method, the last hole at a charge of +3 and +2 is bound hardly more deeply, if at all, than one that traps itself in the perfect crystal, which gains perhaps 0.24 eV with its self-interaction avoided. So it may belong or pass to the host, and those charges may not be stable.", "The remaining notes are on the crystal's structure and ground state.", "The crystal lies 47 meV per atom above another structure of this formula, one built by analogy with a form of CaMg₃SiN₄, in space group I4_1/a."]}, "run_times": {"this_property": ["Our DFT code, r²SCAN single point (9 atoms, 81 k-points): 13 s on 4 vCPUs (Intel Xeon).", "Our DFT code, HSE06 single point with band energies (9 atoms, 81 k-points, bands at 2 k-points): 62 s on 16 vCPUs (Intel Xeon).", "Our DFT code, r²SCAN single point with band energies (9 atoms, 192 k-points, bands at 4 k-points): 18 s on 4 vCPUs (Intel Xeon).", "Our DFT code, r²SCAN DFPT Γ-point phonons, permittivity and Born charges with their ground state (9 atoms, 144 k-points, further k-points of its own for the field's response): 4.3 min on 4 vCPUs (Intel Xeon Platinum 8259CL).", "pydefect, finite-size charge corrections, 13 runs: 2 to 3 s each on 4 vCPUs, summing to 27 s.", "Its runs, timed or not, include those on the perfect crystal, and any on an element, but not those behind its hull of competing phases."]}}